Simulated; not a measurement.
{"property": "capture of carriers at a defect's level", "host": "4H-SiC", "formula": "SiC", "space_group": "P6_3mc", "defect": "F on a site of C next to P on a site of Si", "symbol": "F_C–P_Si", "level": "(+2/+1)", "lies_on": "the hexagonal site of Si and the quasi-cubic site of C", "series": ["Capture at the levels of F_C–P_Si in 4H-SiC", "Capture at the (+2/+1) level of F_C in 4H-SiC, alone and with a neighbouring defect", "Capture at the (+2/+1) level of P_Si in 4H-SiC, alone and with a neighbouring defect"], "method": "Every value is calculated by DFT, and not measured, in our plane-wave PAW DFT code. Each is under its method's name: the screened hybrid HSE06; DD-r²SCAN, which is r²SCAN with a share of 1/ε∞ = 0.151 of unscreened exact exchange; the middle-range hybrid HISS; or plain r²SCAN, whose gap is too narrow. The cell has 160 sites, on r²SCAN's lattice, with a shifted 2×2×2 k-mesh and smooth cutoffs centred on 510 eV (HSE06 and HISS) and 570 eV (DD-r²SCAN and r²SCAN). Each charge's start came from a search of many sites, shapes and spins in r²SCAN and HSE06, on an earlier build. HSE06 relaxed those starts. To find two states that a downhill path joins, one charge's structure is then given the other charge and relaxed. Each method relaxed both states at those spins, and followed each along the line through the minima, with closed shells kept unpolarised. Lower electronic states were searched for at both minima's structures, and not at the other points. The points take a looser SCF tolerance than the default, which moved a test's energy by under 0.2 meV. Where the carrier leaves its orbital on the defect, the difference of the two curves is extended as a straight line. Levels have Kumagai and Oba's correction (Phys. Rev. B 89, 195205), and count from that method's own band edges. The ions beyond the cell are added, as a second vibration that a point charge displaces, to the relaxation energies, Huang–Rhys factors, light, barriers and cross-sections. Cross-sections follow Alkauskas, Yan and Van de Walle (Phys. Rev. B 90, 075202), on each method's anharmonic curves. All take HSE06's electron–phonon coupling with the bands within 26 meV of the edge, uncorrected for the cell's charge, and a point charge's Sommerfeld factor at HSE06's harmonic mean mass. That analysis is by our own code. There is no spin–orbit coupling, dispersion term, vibrational entropy or narrowing of the gap by vibrations.", "lab_check": {"result": "This kind missed most of the marks that were set before it was compared with measurements. Only its levels passed. The figures are HSE06's, mostly for Si, Ge and GaN, and no gate oxide or silicon nitride was checked.", "levels": "Passed in HSE06 and DD-r²SCAN, and missed in the other two. 55 of 57 were found, and missed by 0.13 eV on average (10% of the gap), and by up to 0.67. DD-r²SCAN's missed by 0.13, HISS's by 0.18 and r²SCAN's by 0.28. Differences within a host missed by 0.14 eV, which is 90% of their mean size, though those over 0.2 eV had the right sign in 93% of pairs. The only three in oxides (Ga₂O₃ and ZnO) were all about 0.4 eV too shallow (34 to 71% of their depth). HSE06's gaps of GaN and AlN are 8% too narrow, and the other hybrids' 5 to 16% too wide. Oxides' gaps may be further off.", "relaxation_energies": "Missed. 20 were too large by 0.17 eV on average (53% of the measured mean), as an offset and not a factor, and the other hybrids' were larger still. In GaN about 0.07 eV of that comes from how the measured ones are defined. Changes within a host were good to 28%, and those over 0.1 eV had the right sign in 96% of pairs. Ten phonon energies were 37% too low, largely as they leave out the ions beyond the cell.", "light": "Missed. All 16 energies were too low, by 0.45 eV on average (17%; DD-r²SCAN's missed by 12% and HISS's by 11%) and by up to 1.3 in ZnO, though changes over 0.2 eV within a host all had the right sign. Ten widths in GaN were within 11% on average, but their order was unreliable.", "cross_sections": "Missed badly. 30 of 44 got a value. The 16 that release under three times their relaxation energy were off by a median factor of 10, and by up to 10⁵. The other 14 were off by a median factor of about 6,000, and by up to 10¹⁰ or more, nearly all too low, as were all 7 at attractive centres.", "barriers": "Missed. The cross-sections' own had a value for only 11, which missed by 0.02 eV on average, or as much as their size. Of the 16 classical barriers on the curves, 8 were under 0.1 eV, and the rest were 0.12 to 2.3 eV. So a high barrier or a small cross-section here doesn't show that the real capture is slow."}, "known_error": "A random sample, of 69 levels of 25 defects, was repeated in HSE06 in a cell about twice as large, at one k-point. In gaps over 2 eV the levels moved by 0.3% of the gap on average, the relaxation energies by 1.5% of their mean and the barriers by 5% of theirs. In narrower gaps those were 1.3%, 7% and 27%, the last mostly in a few cases. Cross-sections typically moved under twofold, but at worst by over 10⁵ (in Ge). By the later, fuller set of those repeats, about one in nine distances between the minima, and one in seven Huang–Rhys factors, moved by 10% or more. Searching 26 crossings in all coordinates changed their barriers by about 20% of their mean, and lowered 5 by over 0.1 eV. In a small cell, VASP's HSE06 repeated 172 sums of the two relaxation energies to 0.3% of their mean in the wider gaps, and to 0.5% in the narrower. In one more it ended in another electronic state, and was 55% higher. A barrier that rests on an extended curve is rough. Searching 61 defects again, with three times the random moves, found a lower state at 7 of their 183 stable charges (4%).", "definitions": "Q is the mass-weighted distance along the straight line from the higher charge's minimum (x = 0) to the lower's (x = 1). A charge's relaxation energy is its energy at the other's structure above its own minimum. Its phonon energy is from the cell's curvature along Q about that minimum, and its Huang–Rhys factor counts the phonons in its relaxation. A barrier on the curves is the least classical energy at which the two states meet, with the carrier at its band's edge. Tunnelling or a crossing off the line can make a real activation energy far lower, and a repulsive centre's field adds to it. Marcus's is (released − λ)²/4λ, for the mean relaxation energy λ, where the two are within twofold. A capture is inverted if it releases more than the final charge's relaxation energy. Light's energies are vertical ones, between the level and that band's edge. They're given where they lie in the gap and both charges keep the carrier on the defect, and don't show that it glows. A width is at half height, for a Gaussian. It takes one vibration along the line for all those in the cell, and so is narrower than they would give wherever soft and stiff ones both take part. A cross-section is for direct capture by many phonons alone, into one final structure, and is the coefficient over √(3kT/m), with the density-of-states mass. It leaves out capture through excited or hydrogen-like states, other vibrations, Auger capture and light, so a real one can be far larger. The carrier is taken to be in its band, though many oxides trap holes by themselves. A host's atom between the sites, with an empty site beside it, has sometimes just swung aside by about 1 Å, with its bonds whole. A small v is a vacancy.", "notes_with_values_in_HSE06_unless_they_name_another_method": ["Some of these results are doubtful; see the notes after them."], "band_gap_eV": {"HSE06": 3.14, "DD-r²SCAN": 3.5, "HISS": 3.68, "r²SCAN": 2.61}, "level_above_valence_band_eV": {"HSE06": 1.98, "DD-r²SCAN": 2.05, "HISS": 2.28, "r²SCAN": 1.55}, "distance_between_the_minima_u½Å": {"HSE06": 1.4, "DD-r²SCAN": 1.36, "HISS": 1.53, "r²SCAN": 1.26}, "longest_move_of_an_atom_Å": {"HSE06": 0.27, "DD-r²SCAN": 0.25, "HISS": 0.29, "r²SCAN": 0.23}, "part_of_each_relaxation_energy_from_ions_beyond_the_cell_eV": 0.09, "states": [{"charge": 2, "net_spin_μB": 0, "structure_in_HSE06": "One P lies on a 4-fold site of Si, with 3 C at 1.83 to 1.87 Å. One F lies 0.70 Å from a 4-fold site of C, with 2 Si at 1.82 to 1.86 Å. Those two atoms are 2.62 Å apart.", "relaxation_energy_eV": {"HSE06": 0.43, "DD-r²SCAN": 0.45, "HISS": 0.52, "r²SCAN": 0.4}, "phonon_energy_meV": {"HSE06": 39, "DD-r²SCAN": 41, "HISS": 41, "r²SCAN": 41}, "Huang_Rhys_factor": {"HSE06": 9.6, "DD-r²SCAN": 9.5, "HISS": 11.0, "r²SCAN": 8.3}}, {"charge": 1, "net_spin_μB": 1, "structure_in_HSE06": "One P lies on a 4-fold site of Si, with 3 C at 1.85 to 1.87 Å. One F lies 0.85 Å from a 4-fold site of C, with 2 Si at 1.76 Å. Those two atoms are 2.62 Å apart.", "relaxation_energy_eV": {"HSE06": 0.37, "DD-r²SCAN": 0.41, "HISS": 0.46, "r²SCAN": 0.34}, "phonon_energy_meV": {"HSE06": 38, "DD-r²SCAN": 41, "HISS": 40, "r²SCAN": 39}, "Huang_Rhys_factor": {"HSE06": 8.2, "DD-r²SCAN": 8.5, "HISS": 10.0, "r²SCAN": 7.1}}], "electron_capture": {"reaction": "F_C–P_Si(+2) + e⁻ → F_C–P_Si(+1)", "centre": "attractive", "energy_released_eV": {"HSE06": 1.16, "DD-r²SCAN": 1.45, "HISS": 1.4, "r²SCAN": 1.06}, "barrier_rests_on_an_extended_curve_in": "HSE06, DD-r²SCAN, HISS and r²SCAN", "barrier_on_the_curves_eV": {"DD-r²SCAN": "0.9 to 1.7, by where the extension begins"}, "Marcus's_barrier_eV": {"HSE06": 0.36, "DD-r²SCAN": 0.61, "HISS": 0.42, "r²SCAN": 0.32}, "emitted_light_eV": {"HSE06": 0.79, "DD-r²SCAN": 1.05, "HISS": 0.94, "r²SCAN": 0.71}, "its_width_at_0_K_eV": {"HSE06": 0.31, "DD-r²SCAN": 0.33, "HISS": 0.33, "r²SCAN": 0.31}, "absorbed_light_that_frees_the_carrier_eV": {"HSE06": 1.59, "DD-r²SCAN": 1.9, "HISS": 1.92, "r²SCAN": 1.45}, "doubts_on_the_cross_section": "In HSE06 the capture releases over three times its relaxation energy, where one vibration gives far too little, and other routes usually take over. An attractive centre often captures much faster through its hydrogen-like states.", "direct_multiphonon_cross_section_at_300_K_cm²": {"HSE06": 1.5e-16, "HISS": 2.5e-17, "r²SCAN": 4.3e-16}, "its_range_among_the_hybrids_in_decades": 0.8, "in_HSE06": {"coupling_eV_per_u½Å": 0.079, "coupling_taken_at": "F_C–P_Si(+1)", "Sommerfeld_factor_at_300_K": 19.0, "coefficient_at_300_K_cm³_per_s": 3e-09, "cross_section_cm²": {"150 K": 1.7e-16, "450 K": 2.2e-16}, "its_activation_energy_near_300_K_eV": 0.01}}, "hole_capture": {"reaction": "F_C–P_Si(+1) + h⁺ → F_C–P_Si(+2)", "centre": "repulsive", "energy_released_eV": {"HSE06": 1.98, "DD-r²SCAN": 2.05, "HISS": 2.28, "r²SCAN": 1.55}, "Marcus's_barrier_eV": {"HSE06": 1.56, "DD-r²SCAN": 1.53, "HISS": 1.64, "r²SCAN": 0.95}, "emitted_light_eV": {"HSE06": 1.55, "DD-r²SCAN": 1.6, "HISS": 1.76, "r²SCAN": 1.16}, "its_width_at_0_K_eV": {"HSE06": 0.36, "DD-r²SCAN": 0.37, "HISS": 0.38, "r²SCAN": 0.36}, "absorbed_light_that_frees_the_carrier_eV": {"HSE06": 2.35, "DD-r²SCAN": 2.46, "HISS": 2.74, "r²SCAN": 1.89}, "doubts_on_the_cross_section": "In HSE06 the capture releases over three times its relaxation energy, where one vibration gives far too little, and other routes usually take over.", "direct_multiphonon_cross_section_at_300_K_cm²": {"HSE06": "under 1e-24", "DD-r²SCAN": "under 1e-24", "HISS": "under 1e-24", "r²SCAN": 8.9e-24}, "in_HSE06": {"coupling_eV_per_u½Å": 0.013, "coupling_taken_at": "F_C–P_Si(+2)", "Sommerfeld_factor_at_300_K": 0.0028}}, "agreement_between_methods": {"the_level_lies": {"in the gap's upper half": "HSE06, DD-r²SCAN, HISS and r²SCAN"}, "the_lower_barrier_on_the_curves_is": {"the electron's": "HSE06, HISS and r²SCAN"}, "the_electron's_capture_is": {"inverted": "HSE06, DD-r²SCAN, HISS and r²SCAN"}, "the_hole's_capture_is": {"inverted": "HSE06, DD-r²SCAN, HISS and r²SCAN"}, "range_of_λ_among_the_hybrids_as_percent_of_its_mean": 20}, "atoms_in_HSE06": {"orbital_that_takes_the_carrier": "By Löwdin's projections at x = 0.5 and one k-point, which can make like atoms differ, it has 47% on Si3 (mostly p) and 10% on P1 (mostly p), and 10% on the half of the atoms that is furthest from the defect.", "bonds_and_near_distances_that_change_most_Å_from_+2_to_+1": ["Si2–F1 1.859 → 1.761", "Si1–F1 1.820 → 1.762", "C4–Si3 1.833 → 1.882", "Si4–C5 1.925 → 1.876", "C5–Si3 1.813 → 1.862", "C6–Si3 1.818 → 1.862"], "columns": "atom | place at x = 0, in Å from the defect's middle | move to x = 1, in Å | moments at x = 0 and 1, in μB | Bader charges likewise", "nearest_atoms": ["P1 | 1.11 0.43 0.53 | -0.03 0.01 -0.01 | 0.00 0.08 | 1.46 1.39", "F1 | -1.11 -0.43 -0.53 | -0.04 0.23 -0.14 | 0.00 0.05 | -0.98 -1.00", "Si1 | -2.27 0.54 0.48 | 0.01 0.00 0.00 | 0.00 0.02 | 2.91 2.92", "C1 | 2.60 -0.41 -0.12 | -0.01 0.00 0.00 | 0.00 0.01 | -2.61 -2.60", "C2 | 1.08 0.47 2.37 | 0.00 -0.01 0.00 | 0.00 0.00 | -2.59 -2.59", "Si2 | -0.58 -0.43 -2.31 | -0.01 0.02 -0.01 | 0.00 0.02 | 2.92 2.94", "C3 | 1.05 2.18 -0.13 | 0.01 0.02 0.00 | 0.00 0.03 | -2.54 -2.56", "Si3 | -0.49 -2.48 0.57 | 0.00 0.09 -0.02 | 0.00 0.39 | 2.72 2.23", "C4 | -2.06 -3.09 -0.17 | -0.01 -0.03 0.00 | 0.00 0.04 | -2.83 -2.86", "C5 | 1.04 -3.10 -0.17 | 0.01 -0.04 0.01 | 0.00 0.04 | -2.85 -2.88", "C6 | -0.51 -2.22 2.37 | 0.00 -0.03 0.04 | 0.00 0.04 | -2.85 -2.87", "Si4 | 1.03 -4.91 0.48 | 0.00 0.01 0.00 | 0.00 0.03 | 2.84 2.86"]}, "curves_in_HSE06": {"columns": "x | Q in u½Å | the cell's energy in eV above its own minimum, of F_C–P_Si(+2) | of F_C–P_Si(+1). Brackets mark a point that the curve leaves out, as one charge's electrons are changing their state there or before it, and a dash one that wasn't obtained.", "points": ["-2.55 | -3.58 | 2.613 | –", "-1.90 | -2.66 | 1.410 | (1.972)", "-1.26 | -1.78 | 0.610 | (1.183)", "-0.63 | -0.88 | 0.147 | (0.648)", "0.00 | 0.00 | 0.000 | 0.281", "0.25 | 0.35 | 0.022 | 0.167", "0.50 | 0.70 | 0.088 | 0.078", "0.75 | 1.05 | 0.196 | 0.020", "1.00 | 1.40 | 0.345 | 0.000", "1.66 | 2.33 | 0.936 | 0.156", "2.29 | 3.21 | 1.755 | 0.611", "2.93 | 4.11 | 2.880 | 1.411", "3.58 | 5.03 | 4.374 | 2.622"]}, "host_crystal": {"primitive_cell_Å": ["3.0779 0.0000 0.0000", "-1.5390 2.6655 0.0000", "0.0000 0.0000 10.0772"], "supercell_matrix": [[0, 4, 0], [2, -1, -1], [-5, -2, 0]], "nearest_image_Å": 12.3, "means_over_directions_in_r²SCAN": {"optical_permittivity": 6.64, "static_permittivity": 10.0, "mean_longitudinal_optical_phonon_meV": 121}, "masses_of_one_band_and_valley_in_HSE06": {"electron": {"density_of_states": 0.35, "harmonic_mean": 0.34}, "hole": {"density_of_states": 1.6, "harmonic_mean": 0.68}}}, "notes_on_the_results": {"notes_with_values_in_HSE06_unless_they_name_another_method": ["This F_C–P_Si(+2) lies 0.05 eV above the lowest that was found at that charge. The level between the two charges' lowest states is at 2.03 eV from the valence band's edge."]}, "run_times": ["HSE06 relaxation and search for lower electronic states in our DFT code, 3 runs (160 atoms): 27 to 32 s each on one H100.", "HSE06 in our DFT code: both charges' relaxations, the points of both curves, and the searches for lower electronic states (160 atoms): 227 s on one H100.", "HSE06 relaxation of the perfect supercell, and band edges in the primitive cell, in our DFT code (160 atoms): 17 s on one H200.", "HSE06 electron–phonon couplings with the band edges in our DFT code (160 atoms): 158 s on one H100.", "DD-r²SCAN in our DFT code: both charges' relaxations, the points of both curves, and the searches for lower electronic states (160 atoms): 311 s on one H100.", "DD-r²SCAN relaxation of the perfect supercell, and band edges in the primitive cell, in our DFT code (160 atoms): 17 s on one H200.", "HISS in our DFT code: both charges' relaxations, the points of both curves, and the searches for lower electronic states (160 atoms): 367 s on one H100.", "HISS relaxation of the perfect supercell, and band edges in the primitive cell, in our DFT code (160 atoms): 24 s on one H200.", "r²SCAN in our DFT code: both charges' relaxations, the points of both curves, and the searches for lower electronic states (160 atoms): 1,552 s on 32 vCPUs (AMD EPYC 9755).", "r²SCAN relaxation of the perfect supercell, and band edges in the primitive cell, in our DFT code (160 atoms): 28 s on 32 vCPUs (AMD EPYC)."]}